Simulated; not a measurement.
{"formula": "Na7Co2O6", "space_group": "C2/c", "property": "the paramagnet's gap, local moments and mass enhancement, from its d electrons' repulsion", "method": {"name": "DFT+DMFT, starting from the crystal as relaxed in r²SCAN", "program": "w2dynamics 1.1.5; Quantum ESPRESSO 7.5; TRIQS 4.0.2", "settings": {"double_counting": "following", "kelvin": 600, "anion_u": true}, "run_in": "PBEsol+DMFT at 600 K", "in_general": "Dynamical mean-field theory solves open d shells' density–density repulsion by quantum Monte Carlo, without magnetic order, spin–orbit coupling or correlations between atoms. It starts from DFT, with a fixed U lowering anions' p levels. U is from linear response (±0.5 eV), and J 70% of the atom's. Gaps are mostly within 1 eV of measurement (Fe₂O₃'s is nearly doubled), γ within about threefold. Some Mott insulators stay metallic. Its bands are r²SCAN's, or PBEsol's if that loop fails, lets a d count run away or loses a high spin. In our tests its gaps on r²SCAN's and PBEsol's bands differed by up to about 0.8 eV, either way. On r²SCAN's its γ was lower in 9 of 10 metals, typically by 15%, and so further below measurement in 8. On r²SCAN's bands over a third of the high-spin oxides of Mn, Fe and Co didn't settle, and so got no values. On PBEsol's, the fluoride MnF₂'s gap is 2 to 4 eV too narrow. Quantum ESPRESSO gives the bands and U. TRIQS gives the orbitals and lattice sums, and w2dynamics the Monte Carlo, which TRIQS repeats. Our own scripts run the loop, fit the self-energy, and derive gaps, masses and γ.", "caveats": ["The ground state's runs didn't search the filling of the open d or f shell, so a state of lower energy, perhaps with a gap, may have been missed."]}, "structure": {"cell": {"a": 14.561, "b": 5.709, "c": 10.491, "beta": 105.27}, "sites": [["Na", "4e", 0, 0.0727, 0.25], ["Na", "8f", 0.0598, 0.362, 0.6508], ["Na", "8f", 0.1678, 0.4071, 0.4053], ["Na", "8f", 0.2251, 0.0343, 0.8069], ["Co", "8f", 0.1249, 0.1143, 0.0388], ["O", "8f", 0.0955, 0.2301, 0.8749], ["O", "8f", 0.1209, 0.2712, 0.1883], ["O", "8f", 0.1751, 0.1739, 0.5838]], "relaxed_in": "r²SCAN", "starting_structure": "a measured one from the Crystallography Open Database"}, "values": {"paramagnet's_state_by_DMFT_(insulator_semimetal_bad_metal_damped_metal_or_Fermi_liquid)": null, "paramagnet's_gap_by_DMFT_in_eV": null, "magnetic_ions'_share_of_the_states_at_the_poorer_edge_of_the_gap_by_DMFT_taken_as_0_if_there_is_no_gap_or_a_wide_band_sets_it_in_%": null, "mass_enhancement_by_DMFT": null, "electronic_heat_capacity_coefficient_γ_by_DMFT_per_formula_unit_in_mJ/(mol_K²)": null, "paramagnet's_largest_lasting_local_moment_along_one_axis_by_DMFT_in_μB": null, "largest_instantaneous_local_moment_along_one_axis_by_DMFT_in_μB": null}, "notes_on_the_results": {"notes": ["DFT+DMFT of the paramagnet at 600 K, by w2dynamics and TRIQS on Quantum ESPRESSO's PBEsol bands without spin. The p levels are lowered by a fixed U, from linear response in other compounds: 8 eV on O. The d shells have U from linear response and J at 70% of the free atom's: 7.6 and 0.88 eV for Co. r²SCAN's bands were tried first, but the loop didn't settle in two runs. The same happens on PBEsol's. A first loop didn't settle, and this is a second with other random numbers.", "The loop did not settle: its occupations or self-energy were still changing after 48 iterations; Co didn't yet have the same d count in the atom's own problem as in the crystal. That happens close to a Mott transition or a change of spin state, and in a lightly doped Mott insulator. The state and numbers below are only those of its last iterations, and don't count as results.", "The paramagnet is an insulator, with a gap of 0.5 eV, where the bands have none. In their nearest 0.5 eV, the main bodies of states are 78% Co d on the filled side and 77% Co d on the empty one.", "Co's d shell holds 6.63 electrons with its share of the bonds (7.35 in the bands), and that number fluctuates by ±0.62. Electrons in each orbital: 1.79; 1.06; 1.08; 1.36; 1.33.", "Co's moment is 3.33 μB at any instant, as a root mean square along one axis, and 3.27 μB of that lasts rather than being screened. Its d states peak at about −5.2, −1.1, +0.7 and +1.7 eV from the middle of the gap. Peaks that lie over 1 eV away are rough, and may merge. A broad band may give none, though it holds many states. The gap is found from a self-energy that is continued from imaginary frequencies, so gaps that differ by under about 0.4 eV may differ only by noise."]}, "run_times": {"this_calculation": ["Quantum ESPRESSO, DFPT@PBEsol linear-response Hubbard U with its ground state (30 atoms, 1 perturbed atom, coarse k- and q-meshes): 86 min on 16 vCPUs (AMD EPYC)."]}}